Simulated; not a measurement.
{"formula": "Cu4HfTe4", "space_group": "I-42m", "property": "phonon spectrum", "method": {"name": "harmonic phonons by finite displacements in r²SCAN+rVV10", "program": "The DFT code for the forces and phonopy 4.13 for the interpolation, with our own scripts for the force constants and sums", "known_error": "In our tests of r²SCAN on insulators without moments, the highest optical frequency at Γ, without any longitudinal shift, was typically 1.3% from the measured one (91 crystals) and the entropy at 298 K 1.2% (62), with nine in ten within about 6 and 4%, but one soft polar mode was 30% too low."}, "notes": ["The force constants are from frozen waves at 4 distinct wavevectors, on a superlattice that is at least 11 Å across.", "The LO–TO splitting is from Born charges and ε∞ found by perturbation theory with r²SCAN.", "The optical frequencies at Γ are without the shift of the longitudinal modes.", "The sums over the modes are given whether or not the crystal survives to each temperature, and leave out anharmonicity and thermal expansion.", "An instability between the calculated wavevectors could be missed, as could a weak one to a uniform strain.", "The Debye temperature is that of a Debye spectrum with the same mean frequency, and can lie far from the usual one, which rests on the sound waves.", "The dispersion's lines are in the reciprocal axes of the conventional cell, and run from Γ up to the wave that doubles the primitive cell. A point with * is interpolated, which is least sure for the lowest branches, and can make a real mode imaginary. At ζ = 0 the longitudinal modes have their shift for that direction.", "Wavevectors q are in the reciprocal axes of the conventional cell.", "The values leave out spin–orbit coupling.", "The remaining notes are on the crystal's structure and ground state.", "r²SCAN+rVV10 puts Cu's and Ag's filled d levels too high, so such a compound's gap is typically 0.6 to 1.1 eV too narrow, and can close."], "values": {"has_imaginary_modes": false, "highest_frequency_cm-1": 228, "optical_frequencies_at_gamma_cm-1": [61, 61, 74, 80, 80, 101, 103, 105, 105, 114, 124, 124, 138, 145, 150, 150, 152, 159, 170, 170, 202, 217, 217, 218], "highest_longitudinal_frequency_at_gamma_cm-1": 221, "frequencies_at_zone_boundary_cm-1": {"q = (1/2, 1/2, 0)": [38, 39, 46, 56, 63, 65, 69, 85, 96, 107, 111, 112, 115, 123, 129, 146, 146, 146, 153, 155, 157, 170, 171, 197, 215, 220, 224], "q = (0, 0, 1)": [41, 41, 55, 55, 62, 68, 68, 76, 97, 100, 111, 111, 119, 122, 127, 127, 149, 150, 150, 160, 161, 170, 170, 183, 217, 217, 228], "q = (1/2, 0, 1/2)": [46, 48, 57, 60, 73, 74, 77, 89, 92, 95, 101, 106, 111, 124, 127, 140, 146, 149, 153, 157, 158, 170, 171, 190, 216, 220, 223]}, "dispersion_cm-1": {"(ζ, 0, 0)": {"ζ = 0": [0, 0, 0, 61, 61, 74, 81, 81, 101, 103, 105, 105, 114, 125, 125, 138, 145, 150, 151, 152, 159, 170, 170, 202, 217, 218, 221], "ζ = 1/2*": [45, 50, 57, 63, 66, 74, 82, 88, 91, 98, 98, 106, 109, 123, 129, 139, 146, 149, 153, 157, 158, 170, 171, 190, 215, 221, 222], "ζ = 1": [41, 41, 55, 55, 62, 68, 68, 76, 97, 100, 111, 111, 119, 122, 127, 127, 149, 150, 150, 160, 161, 170, 170, 183, 217, 217, 228]}, "(ζ, ζ, 0)": {"ζ = 0": [0, 0, 0, 61, 61, 74, 81, 81, 101, 103, 105, 105, 114, 125, 125, 138, 145, 150, 151, 152, 159, 170, 170, 202, 217, 218, 221], "ζ = 1/4*": [31, 40, 53, 62, 62, 65, 79, 83, 91, 104, 105, 108, 109, 126, 132, 136, 145, 149, 153, 155, 158, 170, 171, 198, 216, 218, 223], "ζ = 1/2": [38, 39, 46, 56, 63, 65, 69, 85, 96, 107, 111, 112, 115, 123, 129, 146, 146, 146, 153, 155, 157, 170, 171, 197, 215, 220, 224]}, "(0, 0, ζ)": {"ζ = 0": [0, 0, 0, 61, 61, 74, 81, 81, 101, 103, 105, 105, 114, 125, 125, 138, 145, 150, 150, 152, 161, 170, 170, 202, 217, 217, 221], "ζ = 1/2*": [27, 27, 48, 59, 59, 68, 74, 74, 94, 108, 108, 111, 118, 124, 126, 126, 150, 150, 151, 155, 161, 170, 170, 192, 217, 217, 225], "ζ = 1": [41, 41, 55, 55, 62, 68, 68, 76, 97, 100, 111, 111, 119, 122, 127, 127, 149, 150, 150, 160, 161, 170, 170, 183, 217, 217, 228]}}, "density_of_states": {"bin_width_cm-1": 20, "percent_of_modes": [0, 2, 11, 12, 8, 14, 10, 19, 8, 4, 7, 5]}, "mean_frequency_cm-1": 124, "mean_frequency_by_element_cm-1": {"Cu": 124, "Hf": 132, "Te": 122}, "debye_temperature_of_the_mean_frequency_K": 238, "widest_gap_cm-1": 13, "branch_groups": [{"branches": 21, "range_cm-1": [0, 161], "kinetic_energy_percent": {"Cu": 49, "Te": 42}}, {"branches": 2, "range_cm-1": [169, 171], "kinetic_energy_percent": {"Cu": 63, "Te": 34}}, {"branches": 1, "range_cm-1": [183, 202], "kinetic_energy_percent": {"Te": 81, "Cu": 18}}, {"branches": 3, "range_cm-1": [215, 228], "kinetic_energy_percent": {"Te": 57, "Hf": 30, "Cu": 13}}], "zero_point_energy_meV_per_atom": 23.1, "vibrational_free_energy_meV_per_atom": {"50 K": 22, "100 K": 16, "200 K": -10, "298 K": -47, "600 K": -204, "1000 K": -473}, "vibrational_entropy_J_per_K_mol_atoms": {"50 K": 6.2, "100 K": 16.6, "200 K": 31.5, "298 K": 40.9, "600 K": 58.0, "1000 K": 70.7}, "isochoric_heat_capacity_J_per_K_mol_atoms": {"50 K": 10.8, "100 K": 18.9, "200 K": 23.1, "298 K": 24.1, "600 K": 24.7, "1000 K": 24.9}, "isochoric_specific_heat_at_298_K_J_per_g_K": 0.23, "mean_on_site_force_constant_N_per_m": {"Cu": 65, "Hf": 227, "Te": 138}, "rms_displacement_along_one_axis_at_298_K_Å": {"Cu": 0.118, "Hf": 0.08, "Te": 0.099}, "rms_displacement_along_one_axis_at_0_K_Å": {"Cu": 0.051, "Hf": 0.031, "Te": 0.038}, "rms_displacement_by_axis_at_298_K_Å": {"Cu": {"c": 0.113, "perpendicular to c": 0.121}, "Hf": {"c": 0.076, "perpendicular to c": 0.081}, "Te": {"c": 0.098, "perpendicular to c": 0.099}}}, "structure": {"cell": {"a": 5.973, "c": 12.214}, "sites": [["Cu", "4c", 0, 0.5, 0], ["Cu", "4e", 0, 0, 0.2327], ["Hf", "2a", 0, 0, 0], ["Te", "8i", 0.2357, 0.2357, 0.3721]], "relaxed_in": "r²SCAN+rVV10", "starting_structure": "a calculated one from the Alexandria database"}, "ground_state": {"method": "r²SCAN+rVV10", "program": "dft", "energy_above_hull_meV_per_atom": 54, "magnetic_order": "none"}, "notes_on_the_results": {"notes": ["The zone's boundary is listed only where a wave doubles the cell. The softest mode there has 65% of its kinetic energy on Te and 34% on Cu."]}, "run_times": {"this_property": ["r²SCAN+rVV10 single point (9 atoms, 128 k-points): 17 s on 4 vCPUs (AMD EPYC).", "r²SCAN+rVV10 single point, 39 runs: from 9 s (9 atoms, 128 k-points) to 33 s (18 atoms, 64 k-points) on 16 vCPUs, summing to 14 min.", "r²SCAN DFPT permittivity and Born charges with their ground state (9 atoms, 75 k-points, further k-points of its own for the field's response): 25 s on 16 vCPUs (AMD EPYC).", "phonopy, phonon spectrum and thermal properties from given force constants (9 atoms): 2 s on 4 vCPUs (AMD EPYC).", "phonopy, phonon density of states from given force constants (9 atoms): 2 s on 4 vCPUs (AMD EPYC).", "phonopy, phonon dispersion from given force constants (9 atoms): 1 s on 4 vCPUs (AMD EPYC).", "Together these used 3.9 vCPU-hours."]}}